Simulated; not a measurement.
{"formula": "Pd5Sb2Se2", "space_group": "C2/m", "property": "relaxed structure and formation energy", "method": {"name": "r²SCAN", "program": "dft", "known_error": "On compounds other than oxides and halides in our tests, it missed measured formation enthalpies by 0.06 eV per atom and volumes by 1.6% on average. Its competing phases and elements may have used any of our builds. Put on one zero, their energies agreed within 0.13 meV per atom in nine of ten, but about one magnetic run in fifty ended in another state."}, "notes": ["A learned potential took the relaxation's first steps, and DFT finished it. No distortion of lower symmetry was looked for, except any that an order of spins or orbitals brings, so the crystal may be unstable against one.", "The values with spin–orbit coupling rest on a further run, with no atom moved. All the others leave it out.", "The hull is built from a list of measured and predicted phases of these elements, in the same method. Most of those were relaxed by a learned potential and then loosely by DFT, which in a few left the potential's cell as it was.", "In our tests the cohesive energies of 22 transition metals missed by 0.4 eV per atom on average, and a compound carries its elements' errors in proportion.", "The states at the Fermi level are averaged over about 0.1 eV.", "A label such as Pd1 counts that element's sites, in the structure's order.", "The formation energy is relative to fcc Pd (ferromagnetic in r²SCAN, unlike the real metal; the moments lower that metal by about 10 meV per Pd atom), rhombohedral Sb and trigonal Se.", "Our list of phases has no other structure of this formula, so none was compared."], "values": {"formation_energy_eV_per_atom": -0.312, "energy_above_hull_meV_per_atom": 120, "cohesive_energy_eV_per_atom": 3.72, "band_gap_eV": 0.0, "states_at_fermi_level_per_eV_per_atom": 0.42, "unenhanced_sommerfeld_coefficient_mJ_per_K2_per_mol_of_atoms": 1.0, "density_g_per_cm3": 8.6, "volume_Å3_per_atom": 20.03, "magnetic_order": "none", "formation_energy_with_spin_orbit_eV_per_atom": -0.307, "band_gap_with_spin_orbit_eV": 0.0, "states_at_fermi_level_with_spin_orbit_per_eV_per_atom": 0.43, "dimensions_of_bonding": 3, "is_polar": false, "nearest_neighbours_Å": {"Pd–Se": 2.54, "Pd–Sb": 2.7}, "neighbours": {"Pd1": "4 Sb at 2.73 Å and 6 Pd (4 at 2.85 and 2 at 2.86 Å)", "Pd2": "2 Se at 2.54 and 2.59 Å, 3 Sb (1 at 2.70 and 2 at 2.74 Å) and 3 Pd (1 at 2.86 and 2 at 3.00 Å)", "Pd3": "3 Se (2 at 2.54 and 1 at 2.87 Å), 2 Sb at 2.74 and 2.77 Å and 4 Pd (2 at 2.85 and 2 at 3.00 Å)", "Sb": "7 Pd at 2.70 to 2.77 Å and 1 Se at 3.30 Å", "Se": "5 Pd (3 at 2.54, 1 at 2.59 and 1 at 2.87 Å) and 1 Sb at 3.30 Å"}, "shortest_distances_of_other_pairs_Å": {"Sb–Sb": 3.43}, "lowest_mixture_of_other_formulas": [{"formula": "Pd8Sb3", "space_group": "R-3c", "share_of_atoms": 0.458, "formation_energy_eV_per_atom": -0.45, "structure_is_from": "the Materials Project"}, {"formula": "PdSbSe", "space_group": "P2_13", "share_of_atoms": 0.292, "formation_energy_eV_per_atom": -0.442, "structure_is_from": "the Materials Project"}, {"formula": "PdSe", "space_group": "P4_2/m", "share_of_atoms": 0.25, "formation_energy_eV_per_atom": -0.389, "structure_is_from": "the Materials Project"}], "energy_above_that_mixture_meV_per_atom": 120}, "structure": {"cell": {"a": 12.934, "b": 4.004, "c": 8.406, "beta": 124.11}, "sites": [["Pd", "2a", 0, 0, 0], ["Pd", "4i", 0.0963, 0, 0.766], ["Pd", "4i", 0.4059, 0, 0.7086], ["Sb", "4i", 0.3483, 0, 0.976], ["Se", "4i", 0.1392, 0, 0.5064]], "relaxed_in": "r²SCAN", "before_relaxation": {"source": "a calculated one from the Alexandria database", "space_group": "C2/m", "cell": {"a": 12.96, "b": 4.06, "c": 8.459, "beta": 124.09}, "sites": [["Pd", "2a", 0, 0, 0], ["Pd", "4i", 0.0943, 0, 0.7661], ["Pd", "4i", 0.4051, 0, 0.7052], ["Sb", "4i", 0.3482, 0, 0.975], ["Se", "4i", 0.1417, 0, 0.5105]]}}, "notes_on_the_results": {"notes": ["Through its 2 Se, Pd2 shares an edge with 1 Pd, and corners with 6 Pd (Pd–Se–Pd 72 to 162°). Through its 3 Se, Pd3 shares edges with 2 Pd, and corners with 8 Pd (Pd–Se–Pd 72 to 162°). That count leaves out Sb.", "No lower state came from starting with parallel spins."]}, "run_times": {"relaxation_and_ground_state": ["The learned potential PET-MAD, first guess at the structure, which DFT may not use (9 atoms): 10 s on 4 vCPUs (AMD EPYC).", "r²SCAN single point, 2 runs (9 atoms): 19 s (48 k-points, spin-polarised) and 23 s (200 k-points, light settings) on 4 vCPUs (Intel Xeon).", "r²SCAN single point, 3 runs (9 atoms): from 10 s (200 k-points, spin-polarised, light settings) to 14 s (480 k-points) on 16 vCPUs (Intel Xeon), summing to 34 s.", "r²SCAN relaxation (9 atoms, 216 k-points, 6 steps): 19 s on 16 vCPUs (Intel Xeon).", "r²SCAN single point with band energies (9 atoms, 240 k-points, bands at 347 k-points): 17 s on 16 vCPUs (AMD EPYC).", "r²SCAN single point with density of states (9 atoms, 108 k-points, 864-point k-mesh for the density of states): 12 s on 16 vCPUs (Intel Xeon).", "r²SCAN+SOC single point with density of states (9 atoms, 108 k-points, 864-point k-mesh for the density of states): 63 s on 16 vCPUs (Intel Xeon).", "Together these used 42 vCPU-minutes."]}}